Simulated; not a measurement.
{"formula": "RbCl", "space_group": "Fm-3m", "property": "the electronic and static permittivities, Born charges and optical vibrations at Γ", "method": {"name": "the dielectric response, starting from the crystal as relaxed in r²SCAN+rVV10", "program": "our DFT code", "run_in": "r²SCAN+rVV10", "as_run": ["Our DFT code calculated the response to a field by perturbation theory in r²SCAN, and the vibrations at Γ from displacements in r²SCAN+rVV10, for the relaxed crystal."], "by_quantity": ["birefringence: r²SCAN, of the electrons alone, at long wavelengths; in size", "electronic permittivity: r²SCAN", "refractive index: r²SCAN, of the electrons alone, at long wavelengths"], "in_general": "Perturbation theory gives the electronic permittivity and, except in most magnets, the Born charges. Where it can't take the ground state's functional, another stands in. Harmonic vibrations give the ions' part. Against measurements, r²SCAN's electronic permittivity was typically 5% off (HSE06's 2%), at worst 31% high or 66% low, and the top frequency 3%. Across 120 crystals, r²SCAN's static permittivity was typically 4% off below 20, and 21% above. Our DFT code gives the electrons' response and force constants. A repeat uses VASP. Our own scripts take slopes where runs give only forces or Berry phases, impose symmetry and sum rules, find the modes, and apply Gonze and Lee's formulas."}, "notes": ["Our DFT code calculated the response to a field by perturbation theory in r²SCAN, and the vibrations at Γ from displacements in r²SCAN+rVV10, for the relaxed crystal."], "structure": {"cell": {"a": 6.547}, "sites": [["Rb", "4a", 0, 0, 0], ["Cl", "4b", 0.5, 0.5, 0.5]], "relaxed_in": "r²SCAN+rVV10", "starting_structure": "a measured one from the Crystallography Open Database"}, "values": {"electronic_permittivity": "2.28 (in r²SCAN)", "static_permittivity": 4.6, "refractive_index": "1.508 (in r²SCAN)", "birefringence": "0 (in r²SCAN)", "lowest_optical_vibration_at_Γ_in_cm⁻¹": 127, "highest_vibration_at_Γ_without_the_longitudinal_shift_in_cm⁻¹": 127, "highest_vibration_at_Γ_with_the_longitudinal_shift_in_cm⁻¹": 179}, "notes_on_the_results": {"notes": ["Electronic permittivity ε∞, with the ions held: 2.28. Well below the gap and above the vibrations, the mean gives a refractive index of 1.508.", "Born charges in e, as means over directions: Rb +1.15, Cl −1.15.", "Static permittivity, with the ions free and the cell held: 4.57. The ions' part comes from the vibration at 127 cm⁻¹, whose kinetic energy is 71% Cl and 29% Rb.", "Optical vibrations at Γ, without the longitudinal shift, in cm⁻¹: 127* (×3). Those marked * are infrared-active. With the field that a long polar wave brings, the highest frequency in any direction is 179 cm⁻¹."]}, "run_times": {"this_calculation": ["Our DFT code, r²SCAN+rVV10 finite-difference Γ-point phonons with their ground state (2 atoms, 5×5×5 k-mesh): 43 s on 4 vCPUs (Intel Xeon).", "Our DFT code, r²SCAN DFPT permittivity and Born charges with their ground state (2 atoms, 5×5×5 k-mesh): 4 s on 4 vCPUs (Intel Xeon).", "Together these used 3.1 vCPU-minutes."]}}